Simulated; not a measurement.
{"formula": "La8Ni2C", "space_group": "C2/m", "property": "Bader charges", "method": {"name": "r²SCAN, with Bader's analysis of the density", "program": "our DFT code", "known_error": "In our tests on over 100 crystals, our DFT code's and VASP's mean charges of an element differed by 0.01 e in the median, and by about 0.3 e at most, in perchlorates, where our DFT code's match a calculation with all the electrons."}, "notes": ["Sites are numbered by element in the order of the structure's list, and are given only where an element's atoms differ by 0.05 e or more.", "A Bader charge is not an oxidation state: in a salt it's usually smaller, and in an alloy it also counts how the atoms share the space.", "Our own script averages the atoms' charges, and gives any maximum of the density on a bond between two like atoms of a non-metal or metalloid to those atoms.", "Electrons between the atoms, as in an electride, count as an atom's unless the density has a maximum there."], "caution": "The crystal's structure or ground state is in some doubt; see the notes after the results.", "values": {"mean_charges_e": {"La": 0.66, "Ni": -1.63, "C": -1.99}, "charges_of_unlike_sites_e": {"La1": 0.26, "La2": 0.9, "La3": 0.54, "La4": 0.93}, "mean_basin_volumes_Å3": {"La": 32.5, "Ni": 27.3, "C": 18.5}}, "structure": {"cell": {"a": 19.538, "b": 3.816, "c": 8.951, "beta": 92.44}, "sites": [["La", "4i", 0.1023, 0, 0.5361], ["La", "4i", 0.1342, 0, 0.9636], ["La", "4i", 0.2731, 0, 0.6742], ["La", "4i", 0.4831, 0, 0.8024], ["Ni", "4i", 0.3366, 0, 0.2791], ["C", "2a", 0, 0, 0]], "relaxed_in": "r²SCAN", "starting_structure": "a calculated one from the Alexandria database"}, "ground_state": {"method": "r²SCAN", "program": "our DFT code", "energy_above_hull_meV_per_atom": 43, "magnetic_order": "ferromagnetic"}, "notes_on_the_results": {"notes": ["The remaining notes are on the crystal's structure and ground state.", "DFT often gives a metal weak moments that the real one lacks, so this one's may not be real."]}, "run_times": {"this_property": ["Our DFT code, r²SCAN single point with Bader charges, 2 runs (11 atoms, 270 k-points, spin-polarised): 1.7 to 4.0 min each on 16 vCPUs (AMD EPYC)."]}}